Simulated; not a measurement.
{"formula": "Ca3LaAs3", "space_group": "P2_13", "property": "orbital make-up of the electronic states", "method": {"name": "r²SCAN+rVV10, with Löwdin's projections of the states", "program": "our DFT code", "known_error": "In our tests on 61 crystals, our DFT code and VASP agreed within 0.05 eV on a centre and 1 point on a share nine times in ten, but another choice of orbitals often changes a share by 10 to 60% of itself, and typically moves a centre by 0.1 eV, or by 0.3 for an early metal's d and 0.7 for a metal's p."}, "notes": ["Our DFT code projects the states on free atoms' orbitals, made orthogonal by Löwdin's method, and our own script averages over energy, so counts and shares are approximate.", "A shell's centre is the mean energy of the middle 80% of its filled states, over all its element's atoms, and its marks are the means around their 10% and 90% points. Its count includes its share of the bonds, so a formally empty shell has one too.", "Energies are from the valence-band top, and states are counted down to −12 eV, or −17 for La 5d, As 4s and As 4p. A shell may have gaps between its marks, so its centre is a mean and needn't be a level. Weight in a distant band can pull a mark far out, and the centre too.", "The shares of the highest filled and the lowest empty state are means over any states that are degenerate with them. Those within 0.3 eV can differ, since a flatter band nearby can outweigh that state.", "The rest of the states lies in shells that aren't named, such as most elements' outer s, or in no orbital, as between the atoms. Most metals' empty p shells aren't projected on, so their neighbours' counts and shares take in part of that weight.", "The empty d shell of Ca is projected on for the shares, and not for the counts.", "The d shells of Ca and La are wide enough to take in part of the neighbours' states, so their weight in the filled states can be too high.", "The f shell of La is empty in the free atom, so its count is mixed in from other states, and its weight in the filled states depends much on the projection.", "r²SCAN puts the empty f levels of La too low, so their share of the lowest empty states can be too high.", "The remaining notes are on the crystal's structure and ground state.", "The gap in r²SCAN+rVV10 is typically 20 to 30% too narrow, by our tests."], "values": {"filled_shells": {"La 5d": {"electrons_per_atom": 2.1, "centre_eV": null, "lower_mark_eV": null, "upper_mark_eV": -0.9}, "La 4f": {"electrons_per_atom": 0.2, "centre_eV": -1.12, "lower_mark_eV": -3.7, "upper_mark_eV": -0.4}, "As 4s": {"electrons_per_atom": 1.7, "centre_eV": -9.63, "lower_mark_eV": -10.0, "upper_mark_eV": -9.1}, "As 4p": {"electrons_per_atom": 4.6, "centre_eV": -1.6, "lower_mark_eV": -2.8, "upper_mark_eV": -0.6}}, "shares_within_0.3_eV_of_the_valence_band_top_percent": {"As 4p": 77, "Ca 3d": 10, "La 5d": 5, "La 4f": 5, "the rest": 3}, "shares_within_0.3_eV_of_the_conduction_band_bottom_percent": {"La 5d": 44, "Ca 3d": 39, "As 4p": 5, "La 4f": 3, "As 4s": 1, "the rest": 8}, "shares_of_the_highest_filled_state_percent": {"As 4p": 84, "La 4f": 7, "Ca 3d": 4, "La 5d": 2, "the rest": 3}, "shares_of_the_lowest_empty_state_percent": {"La 5d": 48, "Ca 3d": 44, "La 4f": 2, "As 4p": 2, "As 4s": 2, "the rest": 3}}, "structure": {"cell": {"a": 9.005}, "sites": [["Ca", "4a", 0.0665, 0.0665, 0.0665], ["Ca", "4a", 0.5704, 0.5704, 0.5704], ["Ca", "4a", 0.8146, 0.8146, 0.8146], ["La", "4a", 0.3165, 0.3165, 0.3165], ["As", "12b", 0.0006, 0.7499, 0.1237]], "relaxed_in": "r²SCAN+rVV10", "starting_structure": "a calculated one from the Alexandria database"}, "ground_state": {"method": "r²SCAN+rVV10", "program": "our DFT code", "energy_above_hull_meV_per_atom": 0, "magnetic_order": "none"}, "notes_on_the_results": {"notes": ["Part of La 5d lies far down, among the s bands, which pull its lower mark down to −8.4 eV, and can pull its centre too, which comes out at −2.42 eV, so neither is given as a value."]}, "run_times": {"this_property": ["Our DFT code, r²SCAN+rVV10 single point with density of states, 2 runs (28 atoms, 3×3×3 k-mesh, 6×6×6 k-mesh for the density of states): 76 s to 1.8 min each on 16 vCPUs (AMD EPYC).", "Of these, the runs added for the analysis of the shells (methods run: r²SCAN+rVV10) used 29 vCPU-minutes.", "Of these, the runs added for the analysis of the band edges (methods run: r²SCAN+rVV10) used 20 vCPU-minutes.", "A calculation may also rest on runs that weren't added for it."]}}